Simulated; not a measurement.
{"material": "amorphous SiO₂/largely crystalline HfO₂ with an oxide layer of 75% Ga and 25% Mo", "family": "dipole layers between amorphous silica and largely crystalline hafnia", "design": {"dopant": "Mo", "codopant": "Ga", "share": 75}, "added_cations_1e14_per_cm2": {"Ga": 5.44, "Mo": 1.81}, "method": "Learned potentials made this structure. NEP89 quenched the two films, and PET-MAD relaxed them, and then, with every mass set to 25 u, melted the middle of the stack at 5000 K, held it at 3200 K for 4.5 ps, cooled it to 1400 K in 9 ps and then to 100 K, and relaxed it. r²SCAN at 500 eV (PAW, Γ point, dipole correction) then relaxed it for up to 12 steps, towards 0.12 eV/Å. Atoms tagged 0 stayed where the potentials put them, and those tagged 2 moved as one body. The undoped stacks' and crystalline oxides' values were calculated beforehand in the DFT code, with the same PAW files. A threshold shift is the vacuum step of a blank, which is the same stack with a layer of HfO₂, less this stack's.", "check_against_measurements": "This method missed its check: for six elements, differences between mean shifts were 0.32 V off, where 0.25 was allowed and predicting no change gives 0.44. That supports a large change's direction, and not its size. The other quantities are unchecked. No measured shift was compared for Ga. No measured shift was compared for Mo.", "limits": "There is no silicon channel, gate metal or fixed charge, and the layer was put at the interface by hand. The potentials have no explicit long-range electrostatics. PET-MAD's energies favour large dipoles more than r²SCAN's do, so it probably exaggerates differences between layers. The slab's free faces can set its gap. The melt's height is fixed by an assumed volume for each oxide, which the added thickness mostly repeats.", "note": "This is one small glass. Its step scatters from glass to glass by 0.6 to 1.2 V, depending on the layer, so only the mean of many is a prediction. A state's shares are as the DFT code divides it among the atoms, and another division would give other shares.", "zero_of_the_shifts": "The blank only adds HfO₂ to HfO₂, which should shift nothing, yet its vacuum step lies 0.26 ± 0.05 V from that of the stack with no layer, for an unknown cause. So the zero of these shifts is unsure by about that much, and those from the blank were mostly more negative than the measured ones.", "threshold_shift_of_all_cells_V": {"mean": 0.204, "standard_error": 0.068, "cells": 126, "mean_from_the_stack_with_no_layer": 0.467}, "r2SCAN": {"vacuum_step_hafnia_less_silica_eV": -2.149, "slab_gap_eV": 2.218, "highest_filled_state_shares": {"O": 0.95, "Si": 0.03, "Hf": 0.0, "Ga": 0.02, "Mo": 0.0}, "lowest_empty_state_shares": {"O": 0.4, "Si": 0.0, "Hf": 0.03, "Ga": 0.03, "Mo": 0.53}, "threshold_shift_V": 0.505, "largest_force_left_eV_per_angstrom": 0.11, "dopants": {"Ga": {"effective_coordination_number": 3.74, "oxygen_bond_angstrom": 1.846, "share_of_its_oxygens_on_Si": 0.7, "share_of_its_oxygens_on_Hf": 0.25}, "Mo": {"effective_coordination_number": 4.25, "oxygen_bond_angstrom": 1.801, "share_of_its_oxygens_on_Si": 0.0, "share_of_its_oxygens_on_Hf": 0.78}}, "Si_O_Si_bridges": 40, "oxygens_on_one_Si": 16, "O_O_bonds": 0}, "structure_from_the_learned_potentials": {"cell_angstrom": [10.5, 10.5, 29.0], "elements": "O Si Si O O Si Si O O Si O O Si O O O O O Si O O O O O O O O O Si O O Si O O O Si Si O O O Si O O O Si O O Si O O Si Si Si O Si O O O O Si O O Si Si Si O Si Si O O O O O O Hf O Hf Hf O O O O Hf Hf O Hf O O O O O O Hf Hf O O Hf Hf O O Hf O O Hf Hf O O O O Hf Hf O O Hf O O Hf O O O O O Hf O O Hf O Hf O Hf O O O O Hf O O O Hf O O O O Hf Ga O O Mo Ga Ga O Mo Ga O O O O O Ga O O O O O O O Ga", "tags": "01110100000101101000111101010101000000001111011110100011100101011101100111221122212122111222121122112212222111121121112212121211122222121122112111111111111111111111111", "positions_angstrom": [[0.079, 10.281, 7.622], [6.715, 1.829, 13.499], [8.236, 5.515, 15.405], [0.964, 3.502, 9.806], [1.404, 2.57, 7.418], [6.92, 3.738, 8.973], [5.028, 10.358, 6.986], [2.867, 2.865, 5.308], [10.083, 4.404, 7.641], [9.795, 4.608, 6.03], [2.537, 8.238, 8.39], [10.086, 8.965, 18.031], [1.362, 2.436, 5.796], [9.61, 5.622, 14.591], [10.274, 10.24, 13.093], [9.0, 10.304, 5.462], [8.425, 9.133, 11.578], [5.268, 10.115, 8.565], [1.043, 3.939, 8.218], [8.203, 4.44, 5.679], [8.193, 9.326, 8.933], [6.544, 6.144, 11.491], [1.347, 1.241, 11.516], [0.035, 8.786, 9.856], [4.459, 1.349, 6.682], [7.885, 9.196, 14.112], [0.972, 0.906, 5.406], [6.218, 8.003, 9.732], [0.024, 10.211, 5.984], [1.681, 3.72, 12.417], [4.045, 9.175, 6.453], [4.357, 3.912, 10.541], [6.815, 3.069, 7.462], [0.403, 8.743, 5.463], [2.076, 5.134, 7.823], [9.358, 0.05, 8.674], [3.682, 5.298, 8.045], [0.218, 3.483, 5.269], [10.279, 6.094, 5.58], [7.656, 1.917, 5.343], [7.008, 6.6, 10.019], [10.211, 7.41, 12.049], [4.552, 4.38, 12.157], [3.27, 2.735, 10.592], [0.621, 7.326, 6.203], [3.95, 5.218, 9.653], [8.124, 3.153, 9.864], [6.606, 9.583, 9.42], [8.608, 6.89, 10.064], [2.228, 7.192, 5.992], [8.672, 9.972, 12.931], [4.264, 2.882, 6.154], [7.805, 0.562, 6.208], [8.265, 0.832, 7.753], [1.325, 10.445, 12.522], [5.653, 3.264, 9.894], [6.85, 5.384, 8.923], [6.435, 10.212, 6.203], [4.238, 3.925, 7.411], [1.322, 7.45, 11.851], [4.31, 6.599, 7.291], [1.593, 6.873, 10.339], [3.308, 7.849, 7.001], [1.719, 2.776, 11.076], [1.124, 7.822, 9.061], [9.599, 0.839, 10.035], [7.058, 3.302, 5.891], [9.367, 8.083, 10.801], [1.806, 9.006, 11.89], [5.545, 3.432, 5.274], [0.199, 7.421, 7.787], [7.05, 3.278, 12.873], [7.401, 8.881, 18.451], [6.898, 1.848, 15.092], [4.231, 3.791, 22.205], [0.349, 3.794, 23.679], [5.663, 9.141, 19.576], [8.662, 7.274, 18.283], [5.646, 5.546, 21.722], [3.117, 5.541, 21.917], [2.791, 0.29, 23.728], [8.023, 4.305, 16.405], [6.895, 2.04, 23.305], [0.669, 5.555, 19.659], [8.368, 5.541, 21.917], [6.896, 9.039, 23.305], [4.103, 5.282, 14.652], [1.819, 0.277, 19.538], [6.968, 3.742, 19.529], [8.04, 7.289, 23.729], [5.6, 3.794, 23.677], [5.644, 2.044, 21.72], [1.62, 2.65, 15.875], [1.646, 9.038, 23.307], [7.26, 6.084, 18.844], [1.721, 7.27, 19.488], [1.645, 5.54, 23.308], [4.232, 7.291, 22.206], [9.667, 7.365, 20.075], [2.368, 0.139, 13.728], [1.645, 2.04, 23.305], [0.35, 0.294, 23.679], [8.966, 10.364, 16.471], [9.483, 3.791, 22.205], [9.482, 7.292, 22.205], [0.349, 7.295, 23.681], [0.395, 2.045, 21.722], [9.876, 5.527, 18.056], [2.021, 2.071, 17.66], [0.9, 6.364, 14.837], [5.536, 5.427, 19.594], [3.118, 9.04, 21.917], [4.392, 0.494, 15.961], [8.55, 3.769, 18.314], [8.041, 0.289, 23.728], [4.521, 3.761, 20.112], [8.474, 0.233, 18.522], [9.776, 2.106, 18.169], [2.79, 7.288, 23.73], [3.117, 2.042, 21.916], [4.841, 7.277, 20.069], [8.367, 9.041, 21.917], [3.368, 0.377, 18.088], [2.791, 3.79, 23.731], [0.505, 1.033, 15.444], [9.481, 0.292, 22.204], [4.423, 0.355, 20.032], [5.828, 2.069, 19.624], [8.102, 7.0, 16.203], [4.231, 0.291, 22.204], [5.599, 0.295, 23.678], [0.396, 5.545, 21.723], [8.368, 2.042, 21.915], [5.599, 7.294, 23.681], [0.789, 8.997, 19.684], [0.396, 9.044, 21.721], [9.711, 3.827, 20.081], [7.968, 0.969, 12.727], [6.896, 5.54, 23.307], [5.646, 9.044, 21.722], [2.569, 7.063, 16.099], [4.72, 1.958, 17.945], [8.041, 3.79, 23.73], [0.776, 2.169, 19.536], [3.17, 4.08, 13.401], [7.01, 5.874, 14.296], [0.232, 8.344, 15.274], [4.21, 6.466, 15.984], [3.907, 0.893, 14.241], [5.886, 1.506, 16.523], [1.405, 4.579, 15.554], [0.181, 9.885, 16.197], [6.38, 4.914, 12.735], [5.272, 1.22, 13.113], [6.658, 0.303, 10.478], [7.251, 1.798, 17.841], [5.326, 7.777, 15.424], [3.195, 2.667, 14.637], [7.08, 7.803, 14.841], [1.755, 9.851, 17.068], [6.956, 0.351, 19.886], [1.715, 3.915, 19.531], [1.876, 6.576, 13.123], [4.718, 5.72, 17.5], [4.45, 9.228, 18.056], [9.767, 0.22, 20.066], [7.991, 1.509, 10.605]]}, "structure_after_r2SCAN": {"cell_angstrom": [10.5, 10.5, 29.0], "elements": "O Si Si O O Si Si O O Si O O Si O O O O O Si O O O O O O O O O Si O O Si O O O Si Si O O O Si O O O Si O O Si O O Si Si Si O Si O O O O Si O O Si Si Si O Si Si O O O O O O Hf O Hf Hf O O O O Hf Hf O Hf O O O O O O Hf Hf O O Hf Hf O O Hf O O Hf Hf O O O O Hf Hf O O Hf O O Hf O O O O O Hf O O Hf O Hf O Hf O O O O Hf O O O Hf O O O O Hf Ga O O Mo Ga Ga O Mo Ga O O O O O Ga O O O O O O O Ga", "tags": "01110100000101101000111101010101000000001111011110100011100101011101100111221122212122111222121122112212222111121121112212121211122222121122112111111111111111111111111", "positions_angstrom": [[0.079, 10.281, 7.622], [6.898, 2.029, 13.4], [8.356, 5.817, 15.254], [0.98, 3.558, 9.802], [1.404, 2.57, 7.418], [6.976, 3.785, 8.945], [5.028, 10.358, 6.986], [2.867, 2.865, 5.308], [10.083, 4.404, 7.641], [9.795, 4.608, 6.03], [2.537, 8.238, 8.39], [10.314, 9.316, 17.852], [1.362, 2.436, 5.796], [9.742, 5.859, 14.468], [10.4, 10.37, 13.042], [9.0, 10.304, 5.462], [8.513, 9.198, 11.597], [5.268, 10.115, 8.565], [1.043, 3.939, 8.218], [8.203, 4.44, 5.679], [8.219, 9.326, 8.922], [6.502, 6.236, 11.406], [1.404, 1.357, 11.474], [0.064, 8.806, 9.851], [4.459, 1.349, 6.682], [7.964, 9.513, 14.077], [0.972, 0.906, 5.406], [6.26, 8.031, 9.66], [0.024, 10.211, 5.984], [1.724, 3.863, 12.376], [4.045, 9.175, 6.453], [4.422, 3.994, 10.542], [6.815, 3.069, 7.462], [0.403, 8.743, 5.463], [2.076, 5.134, 7.823], [9.358, 0.05, 8.674], [3.682, 5.298, 8.045], [0.218, 3.483, 5.269], [10.279, 6.094, 5.58], [7.656, 1.917, 5.343], [7.06, 6.648, 9.966], [10.334, 7.497, 12.088], [4.608, 4.488, 12.144], [3.327, 2.829, 10.59], [0.621, 7.326, 6.203], [3.99, 5.276, 9.642], [8.194, 3.199, 9.811], [6.629, 9.612, 9.388], [8.658, 6.919, 10.141], [2.228, 7.192, 5.992], [8.796, 10.162, 12.854], [4.264, 2.882, 6.154], [7.805, 0.562, 6.208], [8.265, 0.832, 7.753], [1.452, 10.56, 12.449], [5.728, 3.352, 9.913], [6.942, 5.429, 8.87], [6.435, 10.212, 6.203], [4.238, 3.925, 7.411], [1.437, 7.553, 11.792], [4.31, 6.599, 7.291], [1.621, 6.894, 10.313], [3.308, 7.849, 7.001], [1.774, 2.889, 11.062], [1.126, 7.832, 9.043], [9.641, 0.853, 10.013], [7.058, 3.302, 5.891], [9.436, 8.118, 10.845], [1.89, 9.115, 11.8], [5.545, 3.432, 5.274], [0.199, 7.421, 7.787], [7.212, 3.512, 12.863], [7.66, 9.226, 18.277], [7.185, 1.957, 14.975], [4.517, 4.164, 21.996], [0.635, 4.167, 23.471], [5.927, 9.495, 19.373], [8.922, 7.626, 18.075], [5.932, 5.919, 21.514], [3.403, 5.914, 21.708], [3.077, 0.662, 23.519], [8.126, 4.622, 16.266], [7.181, 2.413, 23.097], [0.934, 5.917, 19.438], [8.654, 5.914, 21.709], [7.182, 9.412, 23.097], [4.26, 5.479, 14.592], [2.084, 0.624, 19.374], [7.234, 4.085, 19.382], [8.326, 7.662, 23.521], [5.886, 4.167, 23.469], [5.93, 2.417, 21.511], [1.715, 2.916, 15.743], [1.932, 9.411, 23.098], [7.572, 6.386, 18.66], [1.984, 7.634, 19.28], [1.931, 5.913, 23.099], [4.518, 7.664, 21.998], [9.935, 7.711, 19.864], [2.56, 0.237, 13.602], [1.931, 2.413, 23.097], [0.636, 0.666, 23.47], [9.2, 10.681, 16.3], [9.769, 4.164, 21.997], [9.768, 7.665, 21.997], [0.635, 7.668, 23.473], [0.681, 2.418, 21.513], [10.16, 5.902, 17.8], [2.244, 2.37, 17.492], [1.018, 6.616, 14.723], [5.818, 5.779, 19.397], [3.404, 9.413, 21.709], [4.573, 0.808, 15.831], [8.783, 4.158, 18.138], [8.327, 0.662, 23.519], [4.788, 4.128, 19.903], [8.707, 0.602, 18.332], [10.042, 2.516, 17.92], [3.076, 7.66, 23.521], [3.403, 2.415, 21.708], [5.134, 7.638, 19.87], [8.653, 9.414, 21.709], [3.617, 0.701, 17.898], [3.077, 4.163, 23.522], [0.728, 1.275, 15.226], [9.767, 0.664, 21.996], [4.687, 0.713, 19.826], [6.074, 2.429, 19.421], [8.244, 7.307, 16.037], [4.517, 0.664, 21.996], [5.885, 0.668, 23.47], [0.682, 5.918, 21.514], [8.654, 2.415, 21.707], [5.885, 7.667, 23.472], [1.058, 9.357, 19.473], [0.682, 9.417, 21.513], [9.977, 4.216, 19.871], [8.116, 1.168, 12.569], [7.182, 5.913, 23.098], [5.932, 9.417, 21.514], [2.69, 7.262, 16.007], [4.942, 2.316, 17.761], [8.327, 4.163, 23.521], [1.025, 2.521, 19.327], [3.182, 4.344, 13.357], [7.118, 6.152, 14.169], [0.414, 8.58, 15.146], [4.348, 6.726, 15.856], [4.034, 1.128, 14.11], [6.082, 1.829, 16.36], [1.595, 4.834, 15.342], [0.397, 10.154, 16.026], [6.411, 5.076, 12.701], [5.439, 1.464, 13.03], [6.712, 0.332, 10.442], [7.481, 2.159, 17.675], [5.4, 8.061, 15.246], [3.286, 2.867, 14.524], [7.158, 8.08, 14.704], [1.964, 10.144, 16.929], [7.221, 0.711, 19.705], [1.966, 4.272, 19.312], [2.078, 6.709, 13.047], [4.947, 6.028, 17.364], [4.71, 9.558, 17.862], [10.038, 0.628, 19.845], [8.04, 1.56, 10.536]]}, "run_times": ["melt and quench of 2 cells with the learned potential PET-MAD, 64 runs (167 atoms): 2,276 to 6,122 s each on 4 vCPUs (AMD EPYC, Intel Xeon).", "r²SCAN relaxation, 128 runs (167 atoms): 87 to 890 s each on 16 vCPUs (AMD EPYC, Intel Xeon).", "HSE06 single point, 4 runs (167 atoms): 673 to 1,024 s each on 16 vCPUs (AMD EPYC, Intel Xeon)."]}